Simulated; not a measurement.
{"formula": "Pa2H5", "space_group": "Ibam", "property": "orbital make-up of the electronic states", "method": {"name": "r²SCAN, with Löwdin's projections of the states", "program": "our DFT code", "known_error": "In our tests on 61 crystals, our DFT code and VASP agreed within 0.05 eV on a centre and 1 point on a share nine times in ten, but another choice of orbitals often changes a share by 10 to 60% of itself, and typically moves a centre by 0.1 eV, or by 0.3 for an early metal's d and 0.7 for a metal's p."}, "notes": ["Our DFT code projects the states on free atoms' orbitals, made orthogonal by Löwdin's method, and our own script averages over energy, so counts and shares are approximate.", "A shell's centre is the mean energy of the middle 80% of its filled states, over all its element's atoms, and its marks are the means around their 10% and 90% points. Its count includes its share of the bonds, so a formally empty shell has one too.", "Energies are from the Fermi level, and states are counted down to −12 eV, or −17 for Pa 6d. A shell may have gaps between its marks, so its centre is a mean and needn't be a level. Weight in a distant band can pull a mark far out, and the centre too.", "In reality the 5f states of Pa are much changed by spin–orbit coupling and by correlation, which are left out, so their figures are only a rough guide.", "Densities of states are of both spins, and are converged to about 5%, except beside narrow peaks and in dips. Those at the Fermi level are averaged over about 0.1 eV, so beside a steep edge they take in its tail.", "The rest of the states lies in shells that aren't named, such as most elements' outer s, or in no orbital, as between the atoms. Most metals' empty p shells aren't projected on, so their neighbours' counts and shares take in part of that weight.", "The d shell of Pa is wide enough to take in part of the neighbours' states, so its weight in the filled states and at the Fermi level can be too high.", "The remaining notes are on the crystal's structure and ground state.", "Few compounds of Pa have been made, so a missing competing phase is likelier than usual.", "DFT can miss strong correlation in the 5f bands of protactinium, so the real states at the Fermi level may be quite different."], "caution": "The crystal's structure or ground state is in some doubt; see the notes after the results.", "structure": {"cell": {"a": 5.724, "b": 11.429, "c": 4.215}, "sites": [["Pa", "8j", 0.2467, 0.3756, 0], ["H", "4a", 0, 0, 0.25], ["H", "8g", 0, 0.2488, 0.25], ["H", "8j", 0.1363, 0.5685, 0]], "relaxed_in": "r²SCAN", "starting_structure": "a calculated one from the Alexandria database"}, "values": {"filled_shells": {"Pa 6d": {"electrons_per_atom": 2.8, "centre_eV": -3.78, "lower_mark_eV": -6.8, "upper_mark_eV": -0.5}, "Pa 5f": {"electrons_per_atom": 1.7, "centre_eV": -1.35, "lower_mark_eV": -5.1, "upper_mark_eV": -0.1}, "H 1s": {"electrons_per_atom": 0.9, "centre_eV": -5.36, "lower_mark_eV": -7.1, "upper_mark_eV": -3.9}}, "states_at_the_fermi_level_per_eV_per_atom": 0.49, "mean_states_per_eV_per_atom_in_ranges_from_the_fermi_level": {"−1.5 to 0 eV": 0.46, "−0.3 to 0 eV": 0.53, "0 to 0.3 eV": 0.66, "0 to 1.5 eV": 1.89}, "shares_at_the_fermi_level_percent": {"Pa 5f": 76, "Pa 6d": 21, "H 1s": 1, "the rest": 2}, "states_at_the_fermi_level_per_eV_per_atom_of_its_element": {"Pa 6d": 0.36, "Pa 5f": 1.29, "H 1s": 0.007}}, "ground_state": {"method": "r²SCAN", "program": "our DFT code", "energy_above_hull_meV_per_atom": 26, "magnetic_order": "none"}, "notes_on_the_results": {"notes": ["Within 1.5 eV of the Fermi level the density of states, per eV and atom and averaged over about 0.1 eV, is highest (3.08) at +1.20 eV. Within 1.5 eV of the Fermi level it is lowest (0.22) at the lower end of that range.", "The remaining notes are on the crystal's structure and ground state.", "Learned potentials relaxed some other structures of this formula and put them higher, and DFT didn't calculate them, so one may still be lower."]}, "run_times": {"this_property": ["Our DFT code, r²SCAN single point with density of states (14 atoms, 9×9×9 k-mesh, 17×17×17 k-mesh for the density of states): 35 s on 16 vCPUs (Intel Xeon)."]}}